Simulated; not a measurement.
{"formula": "Cu2GeS3", "space_group": "P31m", "property": "lattice thermal conductivity", "of": {"temperature_K": 600}, "method": {"name": "the phonons' Boltzmann equation with three-phonon, four-phonon and isotope scattering but none by electrons, and wave-like tunnelling between branches, on forces from r²SCAN", "program": "The DFT code, phono3py 4.13 and FourPhonon 1.3, with our own scripts for the force constants", "known_error": "In our tests near 300 K, some in PBEsol, crystals that were too anharmonic for this method or had imaginary modes came out at 0.3 to 4 times the measured value."}, "notes": ["The crystal is taken as perfectly ordered, and any mixing of its elements on one kind of site, as in a solid solution, would usually lower the conductivity, and greatly if their masses differ widely.", "In r²SCAN the crystal has no gap, or one of under 0.1 eV. Heat that electrons carry, which is most of a good metal's, is left out, and so is their scattering of phonons. In our test, InAs, InSb and black phosphorus, whose calculated gaps are under 0.1 eV, came within 13% of their measured conductivities. Cu, TiC and θ-TaN came within 15% of the lattice's part in published calculations that have that scattering, but W was 4 times as high. Al was about 2 to 3.5 times as high as published even without it. TiN, HfN, TaC and NbC, which were checked for their high values, were 4 to 9 times as high as published lattice parts.", "An element's sites are numbered in the order in which the structure lists them.", "The supercells' electrons are smeared by 0.2 eV, which weakens any anomaly that comes from the Fermi surface.", "Wavevectors q are in the reciprocal axes of the conventional cell."], "caution": "Some of these results are doubtful; see the notes after them.", "values": {"conductivity_W_per_m_K": null}, "structure": {"cell": {"a": 6.454, "c": 6.15}, "sites": [["Cu", "1a", 0, 0, 0], ["Cu", "3c", 0.3291, 0, 0.4751], ["Ge", "2b", "1/3", "2/3", 0.0037], ["S", "1a", 0, 0, 0.3648], ["S", "2b", "1/3", "2/3", 0.3609], ["S", "3c", 0.3343, 0, 0.8456]], "relaxed_in": "r²SCAN", "starting_structure": "a calculated one from the Open Quantum Materials Database"}, "ground_state": {"method": "r²SCAN", "program": "dft", "energy_above_hull_meV_per_atom": 114, "magnetic_order": "none"}, "notes_on_the_results": {"notes": ["The conductivity isn't settled, since in displacements as large as thermal motion's at 600 K the cubic forces are 38.1% of the harmonic ones, and we trust force constants of the lattice at rest only up to 30%. The fitted force constants give no imaginary phonon.", "Its phonons' widths are on average 19.4% of their frequencies, counting none as over 100%, where we trust this perturbation theory only up to 8%. The solution itself came to 0.77 W/(m K), as a mean over directions. That and the figures below may be far off, and count as no values. In our tests, crystals that were too anharmonic mostly came out at 0.4 to 0.9 times their measured conductivities, but CuI at 4 times. The force constants were fitted to the forces in 118 randomly displaced supercells, without the long-range forces of Born charges, which need a gap.", "By direction, the solution came to 0.74 W/(m K) in the plane of a and b, and 0.83 along c.", "The heat capacity is 2.19 MJ/(m³ K). In displacements as large as classical thermal motion's, the cubic forces are 38% of the harmonic ones. The strongest bonds set that figure, which says little of a loosely held atom. Over all the modes, most of which carry little heat, the phonons' widths are on average 19.4% of their frequencies. Four-phonon collisions make 14% of the scattering of those that carry the heat.", "Half of the heat is carried by phonons below 36 cm⁻¹, and nine tenths below 85, in a spectrum that reaches 382 and whose widest gap runs from 341 to 365. Half is carried by free paths of over 9.8 nm, in modes that hold 0.41% of the heat capacity. Half is carried by phonons that are faster than 2.3 km/s, and half by those that live longer than 3.0 ps. These medians follow whichever modes still carry the heat, so more scattering can raise them.", "By frequency, in steps of 20 cm⁻¹ from zero, the shares of the heat are 22, 33, 23, 11, 6 and 3%, with 3% above 120. By branch, counted from the lowest at each wavevector, the first 6 carry 24, 37, 19, 2, 5 and 1%, and the other 30 together 12%.", "These are the 8 modes with the largest shares of the heat on this mesh of 729 wavevectors, each with its number of equivalent wavevectors, its frequency, speed and lifetime, and their joint share: branch 2 at q = (1/9, 0, 0), ×6, 16 cm⁻¹, 2.4 km/s, 27 ps, 9.8%; branch 3 at q = (1/9, 0, 1/9), ×12, 44 cm⁻¹, 4.9 km/s, 2.8 ps, 6.9%; branch 1 at q = (1/9, 0, 1/9), ×12, 18 cm⁻¹, 2.4 km/s, 8.0 ps, 4.7%; branch 2 at q = (1/9, 0, 1/9), ×12, 26 cm⁻¹, 2.8 km/s, 5.7 ps, 4.5%; branch 3 at q = (0, 0, 1/9), ×2, 36 cm⁻¹, 5.8 km/s, 6.5 ps, 4.3%; branch 3 at q = (1/9, 0, 0), ×6, 32 cm⁻¹, 4.6 km/s, 3.1 ps, 3.9%; branch 5 at q = (1/9, 0, 2/9), ×12, 72 cm⁻¹, 4.6 km/s, 1.8 ps, 3.0%; branch 1 at q = (1/9, 0, 0), ×6, 13 cm⁻¹, 1.9 km/s, 11 ps, 2.5%. The modes nearest Γ also stand for the longer waves that the mesh misses, so their shares, and those of the lowest frequencies, depend on the mesh.", "It would be 11% higher without four-phonon scattering, the same with one isotope of each element, and the same by relaxation times, which treat every collision as resisting the flow. Tunnelling between modes gives 40% of it, or 0.31 W/(m K), which is left out of the shares of the heat above. Our own correction for the longest sound waves, which phono3py's mesh samples poorly, gives 10% of the conductivity. In grains of 100 nm, whose walls scatter every phonon, it is 0.70 W/(m K), or 91% as much. That includes 0.31 W/(m K) of tunnelling, which was calculated again with the walls' scattering added to the modes' widths. Of the heat in those grains, tunnelling aside, half is carried below 43 cm⁻¹ and nine tenths below 92, and the lowest three branches carry 77%. With tunnelling, the conductivity within such a grain is 0.68 W/(m K) along a, 0.68 along b and 0.75 along c. Tunnelling isn't calculated again for the mean values without four-phonon scattering and with one isotope of each element, but is held at 0.31 W/(m K).", "By the fitted force constants, the lowest optical mode at Γ is 58 cm⁻¹, moving the atoms mostly perpendicular to c, with 58% of its kinetic energy on Cu (36% on Cu2 and 22% on Cu1), 25% on S (11% on S3) and 17% on Ge; and the lowest mode of the waves that double the cell, at A, is 43 cm⁻¹, moving the atoms mostly perpendicular to c, with 69% of its kinetic energy on Cu (69% on Cu2) and 31% on S (22% on S2). A mode can be low because its atoms are heavy, so these shares needn't show which atom is held most loosely.", "At 600 K its phonons are strongly damped. Heat then also shifts their frequencies, which is left out, and can change the value by a third or more.", "Its harmonic spectrum, by frozen waves, leaves it unsettled whether any mode is imaginary. The lowest came out at 8i cm⁻¹ at q = (1/6, 1/6, 0).", "The remaining notes are on the crystal's structure and ground state.", "Another structure of this formula, one from the Materials Project in space group Cc, lies 105 meV per atom below the crystal."]}, "run_times": {"this_property": ["Drawing of randomly displaced supercells: 1 s on 4 vCPUs (Intel Xeon).", "r²SCAN single point, 122 runs: from 8 s (36 atoms, 3×3×3 k-mesh) to 75 s (60 atoms, 36 k-points) on 16 vCPUs, summing to 61 min.", "phono3py and FourPhonon, phonon Boltzmann transport with three-phonon scattering and randomly sampled four-phonon processes, after a fit of force constants to given forces (12 atoms, 729 three-phonon q-points): 5.5 min on 16 vCPUs (Intel Xeon).", "Together these used 18 vCPU-hours."]}}